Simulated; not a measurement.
{"property": "capture of carriers at a defect's level", "host": "α-quartz SiO₂", "formula": "SiO2", "space_group": "P3_221", "defect": "Mg on a site of Si next to an interstitial K", "symbol": "Mg_Si–K_i", "level": "(+1/0)", "method": "Every value is calculated by DFT, and not measured, in our plane-wave PAW DFT code. Each is under its method's name: the screened hybrid HSE06; DD-r²SCAN, which is r²SCAN with a share of 1/ε∞ = 0.417 of unscreened exact exchange; the middle-range hybrid HISS; or plain r²SCAN, whose gap is too narrow. The cell has 144 sites, on r²SCAN's lattice, with one mean-value k-point and smooth cutoffs centred on 510 eV (HSE06 and HISS) and 540 eV (DD-r²SCAN and r²SCAN). Each charge's start came from a search of many sites, shapes and spins in r²SCAN and HSE06, on an earlier build. HSE06 relaxed those starts. To find two states that a downhill path joins, one charge's structure is then given the other charge and relaxed. Each method relaxed both states at those spins, and followed each along the line through the minima, with closed shells kept unpolarised. Lower electronic states were searched for at both minima's structures, and not at the other points. The points take a looser SCF tolerance than the default, which moved a test's energy by under 0.2 meV. Where the carrier leaves its orbital on the defect, the difference of the two curves is extended as a straight line. Levels have Kumagai and Oba's correction (Phys. Rev. B 89, 195205), and count from that method's own band edges. The ions beyond the cell are added, as a second vibration that a point charge displaces, to the relaxation energies, Huang–Rhys factors, light, barriers and cross-sections. Cross-sections follow Alkauskas, Yan and Van de Walle (Phys. Rev. B 90, 075202), on each method's anharmonic curves. All take HSE06's electron–phonon coupling with the bands within 26 meV of the edge, uncorrected for the cell's charge, and a point charge's Sommerfeld factor at HSE06's harmonic mean mass. That analysis is by our own code. There is no spin–orbit coupling, dispersion term, vibrational entropy or narrowing of the gap by vibrations.", "lab_check": {"result": "This kind missed most of the marks that were set before it was compared with measurements. Only its levels passed. The figures are HSE06's, mostly for Si, Ge and GaN, and no gate oxide or silicon nitride was checked.", "levels": "Passed in HSE06 and DD-r²SCAN, and missed in the other two. 55 of 57 were found, and missed by 0.13 eV on average (10% of the gap), and by up to 0.67. DD-r²SCAN's missed by 0.13, HISS's by 0.18 and r²SCAN's by 0.28. Differences within a host missed by 0.14 eV, which is 90% of their mean size, though those over 0.2 eV had the right sign in 93% of pairs. The only three in oxides (Ga₂O₃ and ZnO) were all about 0.4 eV too shallow (34 to 71% of their depth). HSE06's gaps of GaN and AlN are 8% too narrow, and the other hybrids' 5 to 16% too wide. Oxides' gaps may be further off.", "relaxation_energies": "Missed. 20 were too large by 0.17 eV on average (53% of the measured mean), as an offset and not a factor, and the other hybrids' were larger still. In GaN about 0.07 eV of that comes from how the measured ones are defined. Changes within a host were good to 28%, and those over 0.1 eV had the right sign in 96% of pairs. Ten phonon energies were 37% too low, largely as they leave out the ions beyond the cell.", "light": "Missed. All 16 energies were too low, by 0.45 eV on average (17%; DD-r²SCAN's missed by 12% and HISS's by 11%) and by up to 1.3 in ZnO, though changes over 0.2 eV within a host all had the right sign. Ten widths in GaN were within 11% on average, but their order was unreliable.", "cross_sections": "Missed badly. 30 of 44 got a value. The 16 that release under three times their relaxation energy were off by a median factor of 10, and by up to 10⁵. The other 14 were off by a median factor of about 6,000, and by up to 10¹⁰ or more, nearly all too low, as were all 7 at attractive centres.", "barriers": "Missed. The cross-sections' own had a value for only 11, which missed by 0.02 eV on average, or as much as their size. Of the 16 classical barriers on the curves, 8 were under 0.1 eV, and the rest were 0.12 to 2.3 eV. So a high barrier or a small cross-section here doesn't show that the real capture is slow."}, "known_error": "A random sample, of 69 levels of 25 defects, was repeated in HSE06 in a cell about twice as large, at one k-point. In gaps over 2 eV the levels moved by 0.3% of the gap on average, the relaxation energies by 1.5% of their mean and the barriers by 5% of theirs. In narrower gaps those were 1.3%, 7% and 27%, the last mostly in a few cases. Cross-sections typically moved under twofold, but at worst by over 10⁵ (in Ge). By the later, fuller set of those repeats, about one in nine distances between the minima, and one in seven Huang–Rhys factors, moved by 10% or more. Searching 26 crossings in all coordinates changed their barriers by about 20% of their mean, and lowered 5 by over 0.1 eV. In a small cell, VASP's HSE06 repeated 172 sums of the two relaxation energies to 0.3% of their mean in the wider gaps, and to 0.5% in the narrower. In one more it ended in another electronic state, and was 55% higher. A barrier that rests on an extended curve is rough. Searching 61 defects again, with three times the random moves, found a lower state at 7 of their 183 stable charges (4%).", "definitions": "Q is the mass-weighted distance along the straight line from the higher charge's minimum (x = 0) to the lower's (x = 1). A charge's relaxation energy is its energy at the other's structure above its own minimum. Its phonon energy is from the cell's curvature along Q about that minimum, and its Huang–Rhys factor counts the phonons in its relaxation. A barrier on the curves is the least classical energy at which the two states meet, with the carrier at its band's edge. Tunnelling or a crossing off the line can make a real activation energy far lower, and a repulsive centre's field adds to it. Marcus's is (released − λ)²/4λ, for the mean relaxation energy λ, where the two are within twofold. A capture is inverted if it releases more than the final charge's relaxation energy. Light's energies are vertical ones, between the level and that band's edge. They're given where they lie in the gap and both charges keep the carrier on the defect, and don't show that it glows. A width is at half height, for a Gaussian. It takes one vibration along the line for all those in the cell, and so is narrower than they would give wherever soft and stiff ones both take part. A cross-section is for direct capture by many phonons alone, into one final structure, and is the coefficient over √(3kT/m), with the density-of-states mass. It leaves out capture through excited or hydrogen-like states, other vibrations, Auger capture and light, so a real one can be far larger. The carrier is taken to be in its band, though many oxides trap holes by themselves. A host's atom between the sites, with an empty site beside it, has sometimes just swung aside by about 1 Å, with its bonds whole. A small v is a vacancy.", "notes_with_values_in_HSE06_unless_they_name_another_method": ["Some of these results are doubtful; see the notes after them."], "band_gap_eV": {"HSE06": 7.82, "DD-r²SCAN": 10.58, "HISS": 8.97, "r²SCAN": 6.61}, "level_above_valence_band_eV": {"HSE06": 2.61, "DD-r²SCAN": 4.1, "HISS": 3.35, "r²SCAN": 1.49}, "distance_between_the_minima_u½Å": {"HSE06": 4.81, "DD-r²SCAN": 6.18, "HISS": 5.34, "r²SCAN": 4.7}, "longest_move_of_an_atom_Å": {"HSE06": 0.37, "DD-r²SCAN": 0.47, "HISS": 0.41, "r²SCAN": 0.36}, "part_of_each_relaxation_energy_from_ions_beyond_the_cell_eV": 0.33, "states": [{"charge": 1, "net_spin_μB": 0, "structure_in_HSE06": "One O lies between the sites, with 2 Si at 1.59 to 1.61 Å. One O lies between the sites, with 2 Si at 1.60 to 1.61 Å. One O lies between the sites, with 1 Si at 1.58 Å, 1 Mg at 1.90 Å and 1 K at 2.62 Å. One O lies between the sites, with 1 O at 1.44 Å, 1 Si at 1.71 Å and 1 Mg at 2.10 Å. One O lies between the sites, with 2 Si at 1.59 to 1.60 Å. One O lies between the sites, with 1 O at 1.44 Å, 1 Si at 1.72 Å and 1 K at 2.58 Å. One Mg lies between the sites, with 4 O at 1.89 to 2.17 Å. One K lies between the sites, with 9 O at 2.58 to 3.13 Å, 2 Si at 3.04 to 3.09 Å and 1 Mg at 3.25 Å. One O lies between the sites, with 2 Si at 1.60 Å. One O lies between the sites, with 2 Si at 1.60 Å. A 2-fold site of O is empty, 5.92 Å from the O and 1.54 Å from the O. A 2-fold site of O is empty, 3.48 Å from the O, 5.85 Å from the O and 1.64 Å from the O. A 2-fold site of O is empty. A 4-fold site of Si is empty, 4.60 Å from the O, 6.84 Å from the O and 1.81 Å from the O. A 2-fold site of O is empty, 4.52 Å from the O, 6.62 Å from the O and 3.17 Å from the O. A 2-fold site of O is empty. A 2-fold site of O is empty. A 2-fold site of O is empty, 1.16 Å from the O, 3.40 Å from the O and 4.22 Å from the O. A 2-fold site of O is empty, 1.63 Å from the O, 1.12 Å from the O and 6.51 Å from the O. Only an atom's twelve nearest neighbours are counted, and others may be as near as the last.", "relaxation_energy_eV": {"HSE06": 2.92, "DD-r²SCAN": 4.03, "HISS": 3.66, "r²SCAN": 2.03}, "phonon_energy_meV": {"HSE06": 54, "DD-r²SCAN": 54, "HISS": 56, "r²SCAN": 50}, "Huang_Rhys_factor": {"HSE06": 50.0, "DD-r²SCAN": 71.0, "HISS": 62.0, "r²SCAN": 37.0}}, {"charge": 0, "net_spin_μB": 1, "structure_in_HSE06": "One O lies between the sites, with 2 Si at 1.61 to 1.62 Å. One O lies between the sites, with 2 Si at 1.60 to 1.61 Å. One O lies between the sites, with 1 Si at 1.57 Å, 1 Mg at 1.90 Å and 1 K at 2.62 Å. One O lies between the sites, with 1 Si at 1.59 Å and 1 Mg at 1.91 Å. One O lies between the sites, with 2 Si at 1.60 Å. One Mg lies between the sites, with 4 O at 1.89 to 2.26 Å. One K lies between the sites, with 8 O at 2.46 to 3.01 Å and 2 Si at 3.07 to 3.08 Å. One O lies between the sites, with 2 Si at 1.60 to 1.61 Å. One O lies between the sites, with 2 Si at 1.60 Å. A 2-fold site of O is empty, 6.04 Å from the O and 1.55 Å from the O. A 2-fold site of O is empty, 3.58 Å from the O, 5.92 Å from the O and 1.62 Å from the O. A 2-fold site of O is empty. A 4-fold site of Si is empty, 4.74 Å from the O, 6.90 Å from the O and 1.79 Å from the O. A 2-fold site of O is empty. A 2-fold site of O is empty. A 2-fold site of O is empty, 1.33 Å from the O, 3.46 Å from the O and 4.21 Å from the O. A 2-fold site of O is empty, 1.53 Å from the O, 1.18 Å from the O and 6.49 Å from the O.", "relaxation_energy_eV": {"HSE06": 4.3, "DD-r²SCAN": 4.85, "HISS": 4.75, "r²SCAN": 4.0}, "phonon_energy_meV": {"HSE06": 27, "DD-r²SCAN": 20, "HISS": 24, "r²SCAN": 27}, "Huang_Rhys_factor": {"HSE06": 150.0, "DD-r²SCAN": 230.0, "HISS": 190.0, "r²SCAN": 140.0}}], "electron_capture": {"reaction": "Mg_Si–K_i(+1) + e⁻ → Mg_Si–K_i(0)", "centre": "attractive", "energy_released_eV": {"HSE06": 5.22, "DD-r²SCAN": 6.48, "HISS": 5.62, "r²SCAN": 5.11}, "barrier_rests_on_an_extended_curve_in": "HSE06, DD-r²SCAN, HISS and r²SCAN", "barrier_on_the_curves_eV": {"HSE06": 0.06, "DD-r²SCAN": "0.2 to 0.5, by where the extension begins", "HISS": 0.05, "r²SCAN": "0.1 to 0.2, by where the extension begins"}, "Marcus's_barrier_eV": {"HSE06": 0.18, "DD-r²SCAN": 0.24, "HISS": 0.12, "r²SCAN": 0.36}, "emitted_light_eV": {"HSE06": 0.91, "DD-r²SCAN": 1.64, "HISS": 0.88, "r²SCAN": 1.11}, "its_width_at_0_K_eV": {"DD-r²SCAN": 1.12}, "absorbed_light_that_frees_the_carrier_eV": {"DD-r²SCAN": 10.51}, "doubts_on_the_cross_section": "In HSE06 and HISS the curves cross close to the minimum at which the coupling was taken, where a coupling that is linear in the move vanishes, so the cross-section may be off tenfold or more, mostly by being too small. An attractive centre often captures much faster through its hydrogen-like states.", "direct_multiphonon_cross_section_at_300_K_cm²": {"HSE06": 1.9e-15, "HISS": 2e-15}, "its_range_among_the_hybrids_in_decades": 0.0, "in_HSE06": {"coupling_eV_per_u½Å": 0.061, "coupling_taken_at": "Mg_Si–K_i(+1)", "Sommerfeld_factor_at_300_K": 25.0, "coefficient_at_300_K_cm³_per_s": 3.2e-08, "cross_section_cm²": {"150 K": 2.9e-15, "450 K": 1.7e-15}, "its_activation_energy_near_300_K_eV": -0.01}}, "hole_capture": {"reaction": "Mg_Si–K_i(0) + h⁺ → Mg_Si–K_i(+1)", "centre": "neutral", "energy_released_eV": {"HSE06": 2.61, "DD-r²SCAN": 4.1, "HISS": 3.35, "r²SCAN": 1.49}, "barrier_on_the_curves_eV": {"HSE06": 0.02, "DD-r²SCAN": 0.0, "HISS": 0.01}, "Marcus's_barrier_eV": {"HSE06": 0.07, "DD-r²SCAN": 0.01, "HISS": 0.04, "r²SCAN": 0.19}, "emitted_light_eV": {"DD-r²SCAN": 0.07}, "absorbed_light_that_frees_the_carrier_eV": {"HSE06": 6.91, "DD-r²SCAN": 8.94, "HISS": 8.1, "r²SCAN": 5.5}, "no_cross_section": "No usable electron–phonon coupling was obtained."}, "agreement_between_methods": {"the_level_lies": {"in the gap's lower half": "HSE06, DD-r²SCAN, HISS and r²SCAN"}, "the_lower_barrier_on_the_curves_is": {"neither, within 0.05 eV or both too high": "HSE06 and HISS"}, "the_electron's_capture_is": {"inverted": "HSE06, DD-r²SCAN, HISS and r²SCAN"}, "the_hole's_capture_is": {"not inverted": "HSE06, HISS and r²SCAN", "inverted": "DD-r²SCAN"}, "range_of_λ_among_the_hybrids_as_percent_of_its_mean": 20}, "atoms_in_HSE06": {"orbital_that_takes_the_carrier": "By Löwdin's projections at x = 0.5 and one k-point, which can make like atoms differ, it has 46% on O3 (mostly p) and 41% on O2 (mostly p), and 1% on the half of the atoms that is furthest from the defect.", "bonds_and_near_distances_that_change_most_Å_from_+1_to_0": ["O2–O3 1.435 → 2.121", "O2–K1 3.346 → 3.561", "O2–Mg1 2.100 → 1.912", "O3–K1 2.577 → 2.456", "O9–K1 3.128 → 3.245", "Si1–O2 1.711 → 1.594"], "columns": "atom | place at x = 0, in Å from the defect's middle | move to x = 1, in Å | moments at x = 0 and 1, in μB | Bader charges likewise", "about_those_places": "The cell is periodic, and some of these atoms lie nearer to each other, or to the defect's middle, by their images in the next cell than by these places."}, "curves_in_HSE06": {"columns": "x | Q in u½Å | the cell's energy in eV above its own minimum, of Mg_Si–K_i(+1) | of Mg_Si–K_i(0). Brackets mark a point that the curve leaves out, as one charge's electrons are changing their state there or before it, and a dash one that wasn't obtained.", "points": ["-0.44 | -2.11 | 2.662 | –", "-0.35 | -1.66 | 1.448 | –", "-0.25 | -1.18 | 0.628 | –", "-0.17 | -0.82 | 0.271 | (5.283)", "0.00 | 0.00 | 0.000 | 3.968", "0.25 | 1.20 | 0.355 | 1.878", "0.50 | 2.40 | 1.086 | 0.691", "0.75 | 3.61 | 1.898 | 0.146", "1.00 | 4.81 | 2.586 | 0.000", "1.24 | 5.94 | 3.129 | 0.102", "1.58 | 7.62 | (3.880) | 0.554", "1.96 | 9.44 | (4.747) | 1.371", "2.37 | 11.41 | (5.859) | 2.584"]}, "host_crystal": {"primitive_cell_Å": ["4.9192 0.0000 0.0000", "-2.4596 4.2602 0.0000", "0.0000 0.0000 5.4160"], "supercell_matrix": [[-2, 1, 0], [-2, -3, 0], [2, 1, 2]], "nearest_image_Å": 13, "means_over_directions_in_r²SCAN": {"optical_permittivity": 2.4, "static_permittivity": 4.5, "mean_longitudinal_optical_phonon_meV": 124}, "masses_of_one_band_and_valley_in_HSE06": {"electron": {"density_of_states": 0.49, "harmonic_mean": 0.49}, "hole": {"density_of_states": 4.2, "harmonic_mean": 3.0}}}, "notes_on_the_results": {"notes_with_values_in_HSE06_unless_they_name_another_method": ["In Mg_Si–K_i(+1), Mg has left its site.", "At the other charge's structure Mg_Si–K_i(+1) has a lower electronic state than the one whose values are given: by 0.43 eV in HSE06 (net spin 0 μB), 1.68 eV in DD-r²SCAN (net spin 0 μB), 1.01 eV in HISS (net spin 0 μB) and 0.28 eV in r²SCAN (net spin 2 μB).", "This Mg_Si–K_i(0) lies 0.37 eV above the lowest that was found at that charge, and so is metastable. The level between the two charges' lowest states is at 2.23 eV from the valence band's edge.", "In Mg_Si–K_i(0), Mg has left its site.", "A level that involves a strongly relaxed state can depend on the cell. "]}, "run_times": ["HSE06 relaxation and search for lower electronic states in our DFT code, 4 runs (145 atoms): 22 to 27 s each on one H100.", "HSE06 in our DFT code: both charges' relaxations, the points of both curves, and the searches for lower electronic states (145 atoms): 153 s on one H100.", "HSE06 relaxation of the perfect supercell, and band edges in the primitive cell, in our DFT code (144 atoms): 15 s on one H200.", "HSE06 electron–phonon couplings with the band edges in our DFT code (145 atoms): 57 s on one H100.", "DD-r²SCAN in our DFT code: both charges' relaxations, the points of both curves, and the searches for lower electronic states (145 atoms): 290 s on one H100.", "DD-r²SCAN relaxation of the perfect supercell, and band edges in the primitive cell, in our DFT code (144 atoms): 14 s on one H200.", "HISS in our DFT code: both charges' relaxations, the points of both curves, and the searches for lower electronic states (145 atoms): 304 s on one H100.", "HISS relaxation of the perfect supercell, and band edges in the primitive cell, in our DFT code (144 atoms): 24 s on one H200.", "r²SCAN in our DFT code: both charges' relaxations, the points of both curves, and the searches for lower electronic states (145 atoms): 684 s on 32 vCPUs (AMD EPYC 9755).", "r²SCAN relaxation of the perfect supercell, and band edges in the primitive cell, in our DFT code (144 atoms): 10 s on 32 vCPUs (AMD EPYC)."]}